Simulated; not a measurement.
{"formula": "Sr5Au2Si2", "space_group": "Cmce", "property": "band gap", "method": {"name": "HSE06, without phonons or spin–orbit coupling", "program": "dft", "known_error": "In our tests HSE06 closed several narrow gaps, of up to 0.3 eV, and an optical one of 0.75 eV. A zero can also be false where the real crystal has a lower symmetry."}, "structure": {"cell": {"a": 16.6, "b": 8.128, "c": 8.203}, "sites": [["Sr", "4a", 0, 0, 0], ["Sr", "16g", 0.1375, 0.1747, 0.3261], ["Au", "8d", 0.2055, 0, 0], ["Si", "8f", 0, 0.1066, 0.6057]], "relaxed_in": "r²SCAN", "starting_structure": "a calculated one from the Alexandria database"}, "values": {"band_gap_eV": 0.0, "band_gap_with_spin_orbit_eV": null}, "ground_state": {"method": "r²SCAN", "program": "dft", "energy_above_hull_meV_per_atom": 57, "band_gap_eV": 0.0, "band_gap_with_spin_orbit_eV": 0.0, "magnetic_order": "none"}, "notes_on_the_results": {"notes": ["HSE06 with spin–orbit coupling wasn't run, since so plain a metal would have no gap with it either."]}, "run_times": {"this_property": ["HSE06 single point with band energies (18 atoms, 36 k-points, bands at 10 k-points): 48 s on 32 vCPUs (Intel Xeon)."]}}